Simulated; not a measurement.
{"formula": "La3MgAlS7", "space_group": "P6_3", "property": "Seebeck coefficient against doping and temperature", "of": {"carriers": "holes"}, "method": {"name": "Boltzmann equation at a constant relaxation time, on HSE06's bands with spin–orbit coupling, as our own script fitted them to its levels and r²SCAN's", "program": "The DFT code and BoltzTraP2 26.3.1", "known_error": "In our only tests with gaps over 1 eV in r²SCAN, on three oxides and TiCoSb, whose gaps reach 2.2 eV, it fell short of all 14 measured coefficients, typically by a third. Our checks add no k-points between the lines that a note describes, so a value can occasionally be off by several times what they show, above all where many bands cross near an edge, as in a supercell."}, "notes": ["Each mass is that of one parabolic band with as many holes and the same conductivity or Seebeck coefficient.", "The values without an axis are for grains of all orientations side by side.", "While one sign of carrier conducts, the coefficient depends on how the relaxation time changes with energy, and not on its length. The second set of values has scattering in proportion to the density of states, which in doped crystals missed measurements by more, nearly always falling short, and sometimes had the wrong sign.", "The highest power factor is sought among the dopings of 10¹⁷ to 10²¹ per cm³ that give the coefficient the carriers' own sign, and leave the Fermi level within 0.5 eV of the gap.", "Doping only moves the Fermi level in the static crystal's bands, which is crude at 10²¹ per cm³. Phonon drag and polarons are left out, and whether the crystal can be so doped or so heated isn't calculated.", "The remaining notes are on the crystal's structure and ground state.", "The gap in r²SCAN is typically 20 to 30% too narrow, by our tests."], "values": {"net_doping_per_cm3": [1e+18, 1e+19, 1e+20, 1e+21], "seebeck_coefficient_microvolt_per_K": {"300 K": [525, 332, 162, 57], "600 K": [641, 444, 254, 99], "900 K": [701, 503, 308, 132]}, "seebeck_coefficient_with_scattering_by_density_of_states_microvolt_per_K": {"300 K": [431, 240, 94, 12], "600 K": [551, 354, 171, 35], "900 K": [618, 420, 228, 65]}, "seebeck_coefficient_by_axis_microvolt_per_K": {"a": {"300 K": [518, 325, 158, 51], "600 K": [632, 435, 245, 84], "900 K": [688, 490, 295, 115]}, "c": {"300 K": [544, 348, 170, 68], "600 K": [659, 461, 271, 122], "900 K": [725, 526, 332, 156]}}, "conductivity_over_relaxation_time_1e18_per_ohm_m_s": {"300 K": [0.025, 0.25, 2.3, 17], "600 K": [0.02, 0.2, 1.9, 15], "900 K": [0.016, 0.16, 1.6, 13]}, "conductivity_over_relaxation_time_by_axis_1e18_per_ohm_m_s": {"a": {"300 K": [0.026, 0.26, 2.3, 16], "600 K": [0.02, 0.2, 1.9, 14], "900 K": [0.016, 0.16, 1.5, 11]}, "c": {"300 K": [0.022, 0.22, 2.2, 18], "600 K": [0.02, 0.2, 2.0, 18], "900 K": [0.018, 0.18, 1.8, 16]}}, "fermi_level_below_the_valence_band_top_eV": {"300 K": [-0.09, -0.02, 0.05, 0.21], "600 K": [-0.24, -0.12, 0.0, 0.19], "900 K": [-0.43, -0.26, -0.07, 0.15]}, "conductivity_mass_in_electron_masses": {"300 K": [1.1, 1.1, 1.2, 1.7], "600 K": [1.4, 1.4, 1.4, 1.9], "900 K": [1.7, 1.7, 1.8, 2.2]}, "seebeck_mass_in_electron_masses": {"300 K": [1.3, 1.3, 1.5, 1.9], "600 K": [1.6, 1.6, 1.6, 1.8], "900 K": [1.7, 1.7, 1.7, 1.7]}, "highest_power_factor_over_relaxation_time_1e10_W_per_m_K2_s": {"300 K": 6.3, "600 K": 17, "900 K": 24}, "doping_at_that_power_factor_per_cm3": {"300 K": 2e+20, "600 K": 5e+20, "900 K": 6e+20}, "seebeck_coefficient_at_that_power_factor_microvolt_per_K": {"300 K": 123, "600 K": 145, "900 K": 167}, "gap_of_these_bands_eV": 3.32}, "structure": {"cell": {"a": 10.251, "c": 6.116}, "sites": [["La", "6c", 0.1396, 0.376, 0], ["Mg", "2a", 0, 0, 0.2909], ["Al", "2b", "1/3", "2/3", 0.4201], ["S", "2b", "1/3", "2/3", 0.7834], ["S", "6c", 0.0886, 0.234, 0.5473], ["S", "6c", 0.1031, 0.5833, 0.2743]], "relaxed_in": "r²SCAN", "starting_structure": "a calculated one from the Materials Project"}, "ground_state": {"method": "r²SCAN", "program": "dft", "energy_above_hull_meV_per_atom": 0, "magnetic_order": "none"}, "notes_on_the_results": {"notes": ["The bands are r²SCAN's, corrected by a fit to HSE06's own levels at 46 k-points. Near the edges the fit misses a point that is left out of it by about 16 meV, on average.", "The bands have a gap of 3.32 eV, against a gap of 2.75 eV in r²SCAN with spin–orbit coupling. HSE06 places f bands only roughly, so these results would be unreliable if the narrow f bands of La lay near a band edge, which this calculation doesn't tell.", "Within 0.3 eV of their top, the valence bands have maxima at Γ (one valley), at Γ (one valley, 0.04 eV lower) and at Γ (one valley, 0.18 eV lower).", "The sums count the calculated bands' states within 1.2 eV of the band edges, with BoltzTraP2's limit on the Fermi function's argument (fd._FD_XMAX) set to 60. For the second set, our script finds the mean squared velocity at each energy in bins of 0.005 meV, on up to eight randomly shifted k-meshes.", "BoltzTraP2 interpolated the bands from 224 k-points that symmetry leaves distinct, and misses further points near the edges by about 1 meV. The crystal's lattice planes lie up to 8.9 Å apart, so each k-point near a band edge was put on a line of 16 across the zone, at right angles to those planes. As a check, the sums were repeated with lines of half as many, with other random shifts. That changes the given tables of Seebeck coefficients and conductivities by 2% or less, with a coefficient's size taken as at least 86 μV/K and at most 500."]}, "run_times": {"this_property": ["r²SCAN+SOC single point with band energies, 4 runs (24 atoms, 36 k-points): from 25 s (bands at 3 k-points) to 1.7 min (bands at 62 k-points) on 16 vCPUs (AMD EPYC), summing to 3.3 min.", "Gaussian-process model of a hybrid's correction to the bands, 4 runs: 1 to 3 s each on 4 vCPUs (AMD EPYC), summing to 9 s.", "HSE06+SOC single point with band energies, 6 runs (24 atoms, 12 k-points, light settings): from 4.4 min (bands at 6 k-points) to 7.7 min (bands at 9 k-points) on 32 vCPUs (AMD EPYC), summing to 35 min.", "r²SCAN+SOC single point with band energies, 3 runs (24 atoms, 36 k-points): from 4.6 min (bands at 62 k-points) to 4.9 min (bands at 63 k-points) on 16 vCPUs (Intel Xeon), summing to 14 min.", "BoltzTraP2, band interpolation and Boltzmann transport, 2 runs (24 atoms): 55 s (70 bands, 91 irreducible k-points) and 62 s (68 bands, 224 irreducible k-points) on 4 vCPUs (AMD EPYC).", "BoltzTraP2, band interpolation and search for valleys (24 atoms, 68 bands, 42 irreducible k-points): 3 s on 4 vCPUs (AMD EPYC).", "Together these used 23 vCPU-hours."]}}